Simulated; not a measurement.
{"material": "amorphous B₅₀Y₂₈Mg₂₂ oxide", "family": "silicate glasses and oxynitrides", "design": {"base": "B", "second": "Mg", "second_percent": 22, "third": "Y", "third_percent": 28, "fourth": null, "fourth_percent": 0, "nitrogen": 0}, "nominal_atomic_percent": {"B": 20.92, "Mg": 9.21, "O": 58.16, "Y": 11.72}, "method": "One cell of this glass, which learned potentials quenched from the melt and DFT then relaxed. One cell's values scatter about the glass's. Springs kept the hot anions from pairing. So fast a quench leaves more disorder than a real glass has, and the composition may really crystallise or unmix. VASP then calculated the cells in r²SCAN+rVV10 at one k-point, without spin. A cell counts as relaxed if no force is over 0.15 eV/Å. A learned potential proposes how the ions follow a strain or a field, and directions in which it slides are pinned. That can leave one cell's modulus a fifth too high. The moduli are Voigt's averages, an upper bound. Neighbours are counted within 1.32 times the cation's usual distance to its three nearest anions, and their means are over the cations. The mean bond length averages each kind of bond's median. The formation energy is from the elements' crystals and molecules, whose runs had their own cutoff and k-meshes, with no correction. The electrons' responses are plain r²SCAN's. The spectrum is of independent electrons on a finer mesh, with the empty bands raised by HSE06's shift. Tauc's line is fitted where α is 30,000 to 200,000 per cm, and no gap is given where it ends well below the cells' lowest transitions. The index is at 633 nm, from ε∞ in a finite field, with that spectrum's dispersion.", "check_against_measurements": {"summary": "Against measurements on dense films and bulk glasses of oxides and oxynitrides, this method's mean error, and its root-mean-square error in a change, were: density 1% low and 5% (45 cases); Young's modulus 18% low and 21% (29 cases); index 1% high and 3% (34 cases); dielectric constant κ 3% low and 37% (76 cases); Tauc gap 13% low and 23% (31 cases, and 1 with no value). Over amorphous materials of all sorts, they were 1% high and 2% for 50 bond lengths, and 1% high and 13% for 53 coordination numbers. No formation energy or thermal conductivity was compared.", "properties": {"density": {"bar": "met", "least_change_taken_as_resolved": "12%"}, "Young's modulus": {"bar": "missed, with an error in a change of 21% (23% among films), against a bar of 11% and 64% for predicting no change", "least_change_taken_as_resolved": "26%"}, "refractive index": {"bar": "missed, with an error in a change of 4.1% among films, against a bar of 3.5% and 19% for predicting no change", "least_change_taken_as_resolved": "7%"}, "dielectric constant κ": {"bar": "missed, with an error in a change of 37% (45% among films), against a bar of 15% and 90% for predicting no change", "least_change_taken_as_resolved": "57%"}, "Tauc gap": {"bar": "missed, with an error in a change of 23%, against a bar of 9% and 39% for predicting no change", "least_change_taken_as_resolved": "26%"}, "mean bond length": {"bar": "missed, with an error in a change of 2.7% among films, against a bar of 2% and 22% for predicting no change", "least_change_taken_as_resolved": "4%"}, "mean coordination number": {"bar": "missed, with an error in a change of 13% (15% among films), against a bar of 10% and 69% for predicting no change", "least_change_taken_as_resolved": "17%"}}}, "atoms_in_the_cell": {"B": 21, "Mg": 9, "O": 57, "Y": 11}, "density_g_per_cm3": 3.53, "youngs_modulus_gpa": 90.824, "mean_coordination": 4.634, "mean_bond_length_angstrom": 1.935, "formation_energy_ev_per_atom": -3.027, "static_dielectric_constant": 9.875, "refractive_index": 1.725, "tauc_gap_ev": 6.214, "bulk_modulus_gpa": 78.068, "shear_modulus_gpa": 34.769, "electronic_dielectric_constant": 2.924, "hse06_gap_between_levels_at_gamma_ev": 5.716, "failures": [], "structure_from_the_learned_potential": {"cubic_cell_side_angstrom": 10.35, "positions_angstrom": {"B": [[7.874, 7.177, 9.414], [9.171, 8.725, 2.017], [8.265, 3.834, 3.202], [0.104, 3.429, 2.666], [1.814, 2.482, 6.986], [7.904, 1.337, 3.216], [2.843, 9.798, 2.293], [1.804, 4.423, 8.836], [7.031, 9.173, 5.595], [8.705, 4.346, 6.247], [6.252, 0.194, 7.378], [4.801, 0.026, 1.031], [3.874, 5.908, 5.321], [3.072, 9.28, 8.066], [5.023, 6.57, 3.267], [3.934, 4.938, 2.057], [0.776, 0.188, 7.736], [10.121, 6.965, 9.135], [6.294, 5.574, 6.214], [9.703, 2.581, 0.326], [4.759, 3.819, 0.241]], "Mg": [[2.79, 3.28, 4.271], [4.856, 7.982, 7.07], [5.511, 2.227, 2.391], [9.32, 1.975, 8.165], [9.305, 8.863, 7.325], [6.532, 9.119, 2.687], [5.481, 2.046, 9.164], [7.402, 9.701, 9.954], [1.237, 5.7, 0.68]], "O": [[5.81, 3.428, 7.739], [2.429, 2.151, 5.852], [0.045, 7.31, 7.86], [8.92, 6.185, 9.397], [7.466, 4.999, 5.692], [4.939, 5.207, 2.935], [9.672, 3.371, 1.493], [1.987, 3.813, 7.535], [3.851, 8.406, 8.826], [2.904, 8.541, 1.534], [9.881, 0.028, 8.512], [5.586, 1.003, 6.519], [0.514, 7.33, 10.189], [1.195, 3.965, 9.94], [8.049, 8.319, 8.763], [6.466, 9.233, 6.938], [6.72, 0.611, 8.582], [0.164, 8.754, 2.359], [4.592, 2.294, 4.175], [8.367, 8.963, 5.557], [8.507, 3.082, 6.663], [0.213, 1.557, 0.23], [8.819, 9.406, 0.887], [2.014, 0.374, 1.627], [3.548, 6.526, 6.573], [1.399, 3.113, 2.759], [7.434, 2.757, 3.495], [5.567, 7.416, 2.424], [4.323, 10.347, 2.378], [9.796, 5.086, 6.057], [5.748, 9.431, 0.698], [3.897, 3.274, 9.579], [2.431, 9.574, 3.717], [3.922, 3.624, 1.61], [8.751, 2.955, 9.767], [8.29, 8.098, 2.845], [3.075, 5.88, 1.594], [2.749, 5.208, 4.778], [0.982, 1.706, 7.741], [0.471, 5.965, 2.465], [6.161, 6.428, 7.219], [6.108, 9.351, 4.627], [0.59, 9.979, 6.468], [6.845, 6.883, 10.225], [4.359, 0.98, 0.209], [9.055, 0.917, 3.691], [2.292, 5.684, 8.816], [5.092, 5.186, 10.291], [6.927, 0.753, 2.51], [1.924, 9.9, 8.568], [9.581, 3.815, 3.709], [7.796, 4.944, 2.604], [5.131, 5.006, 5.61], [3.51, 9.474, 6.78], [0.599, 7.455, 4.881], [4.338, 6.973, 4.392], [5.994, 3.088, 0.534]], "Y": [[4.055, 0.239, 4.934], [2.328, 2.243, 0.647], [0.087, 9.733, 4.432], [6.212, 2.914, 5.71], [1.321, 6.144, 6.549], [4.575, 7.457, 0.405], [4.405, 4.956, 8.084], [7.488, 4.749, 0.377], [9.311, 6.318, 3.867], [0.65, 9.612, 0.237], [2.056, 7.274, 3.209]]}}, "structure_relaxed_by_dft": {"cubic_cell_side_angstrom": 10.319, "positions_angstrom": {"B": [[7.832, 7.137, 9.37], [9.129, 8.676, 2.012], [8.23, 3.837, 3.201], [0.104, 3.486, 2.662], [1.797, 2.503, 6.972], [7.876, 1.317, 3.209], [2.841, 9.769, 2.29], [1.798, 4.425, 8.828], [7.047, 9.069, 5.539], [8.703, 4.338, 6.244], [6.303, 0.188, 7.307], [4.774, 0.01, 0.984], [3.871, 5.91, 5.313], [3.083, 9.301, 8.055], [5.007, 6.549, 3.251], [3.916, 4.902, 2.048], [0.772, 0.209, 7.735], [10.068, 6.933, 9.122], [6.294, 5.584, 6.218], [9.642, 2.588, 0.343], [4.72, 3.775, 0.239]], "Mg": [[2.771, 3.281, 4.263], [4.858, 7.981, 7.07], [5.506, 2.232, 2.388], [9.255, 1.969, 8.147], [9.284, 8.83, 7.293], [6.516, 9.071, 2.631], [5.445, 2.018, 9.119], [7.404, 9.695, 9.912], [1.218, 5.671, 0.694]], "O": [[5.768, 3.396, 7.702], [2.404, 2.163, 5.835], [0.056, 7.292, 7.857], [8.875, 6.131, 9.357], [7.472, 5.019, 5.694], [4.917, 5.18, 2.928], [9.626, 3.418, 1.486], [1.996, 3.837, 7.517], [3.85, 8.404, 8.803], [2.881, 8.52, 1.513], [9.84, 0.03, 8.503], [5.707, 0.987, 6.388], [0.463, 7.3, 10.201], [1.163, 3.952, 9.915], [8.052, 8.29, 8.75], [6.506, 9.182, 6.899], [6.711, 0.615, 8.532], [0.154, 8.71, 2.38], [4.577, 2.299, 4.157], [8.38, 8.813, 5.5], [8.48, 3.072, 6.647], [0.177, 1.553, 0.274], [8.79, 9.39, 0.897], [1.99, 0.384, 1.662], [3.548, 6.537, 6.566], [1.399, 3.147, 2.742], [7.402, 2.747, 3.466], [5.528, 7.391, 2.388], [4.314, 0.003, 2.347], [9.799, 5.071, 6.061], [5.741, 9.401, 0.662], [3.854, 3.243, 9.537], [2.45, 9.533, 3.72], [3.911, 3.584, 1.604], [8.68, 2.934, 9.75], [8.233, 8.012, 2.79], [3.052, 5.842, 1.588], [2.743, 5.202, 4.773], [0.964, 1.733, 7.742], [0.451, 5.923, 2.485], [6.153, 6.427, 7.234], [6.116, 9.245, 4.579], [0.588, 9.965, 6.464], [6.795, 6.847, 10.174], [4.291, 0.93, 0.142], [9.022, 0.896, 3.698], [2.299, 5.688, 8.84], [5.06, 5.146, 10.262], [6.894, 0.732, 2.504], [1.926, 9.908, 8.563], [9.541, 3.812, 3.718], [7.753, 4.952, 2.615], [5.132, 5.021, 5.602], [3.546, 9.513, 6.776], [0.621, 7.452, 4.884], [4.328, 6.965, 4.376], [5.962, 3.039, 0.523]], "Y": [[4.11, 0.226, 4.878], [2.296, 2.231, 0.642], [0.156, 9.737, 4.419], [6.204, 2.942, 5.659], [1.331, 6.148, 6.543], [4.543, 7.416, 0.378], [4.375, 4.933, 8.057], [7.447, 4.732, 0.391], [9.261, 6.329, 3.905], [0.647, 9.581, 0.262], [2.039, 7.24, 3.203]]}}, "run_times": ["melt and quench on the learned potential PET-MAD-S 1.6 (with VASP's single points, to correct its pressure), 6 runs (98 atoms): 6,324 to 6,522 s each on 4 vCPUs (AMD EPYC).", "r²SCAN+rVV10 relaxation in VASP, 6 runs (98 atoms): 225 to 914 s each on 16 vCPUs (AMD EPYC, Intel Xeon).", "r²SCAN response to a field in VASP, 4 runs (98 atoms): 684 to 1,360 s each on 16 vCPUs (AMD EPYC, Intel Xeon).", "r²SCAN+rVV10 force constants in VASP, 4 runs (98 atoms): 530 to 697 s each on 16 vCPUs (AMD EPYC).", "r²SCAN+rVV10 elastic constants in VASP, 5 runs (98 atoms): 709 to 1,049 s each on 16 vCPUs (AMD EPYC, Intel Xeon).", "HSE06 levels in VASP, 4 runs (98 atoms): 83 to 221 s each on 16 vCPUs (AMD EPYC).", "r²SCAN optical spectrum in VASP, 4 runs (98 atoms): 381 to 600 s each on 16 vCPUs (AMD EPYC, Intel Xeon).", "r²SCAN+rVV10 elastic constants in VASP, with no result: 666 s on 16 vCPUs (Intel Xeon)."]}